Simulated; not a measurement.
{"formula": "Ag6GaSb", "space_group": "P4/mmm", "property": "plasma frequency and Fermi velocity", "method": {"name": "r²SCAN", "program": "The DFT code and BoltzTraP2 26.3.1", "known_error": "In our tests on 28 metals, its plasma frequencies missed the measured ones by 13% in the median and were mostly too high, most of all in the magnets Fe and FeSn, at 1.7 and 2.6 times the measured."}, "notes": ["BoltzTraP2 interpolated the bands from 864 irreducible k-points. The sums over the Fermi surface are at 300 K, without spin–orbit coupling. The plasma frequency is Drude's, unscreened. All electrons are taken to have one mean free path λ, which isn't calculated. Correlations that make electrons heavier are left out."], "values": {"plasma_frequency_eV": 6.29, "rms_fermi_velocity_1e5_m_per_s": 9.78, "resistivity_times_mean_free_path_1e-16_ohm_m2": 12.9, "lowest_plasma_frequency_eV": 5.18, "highest_plasma_frequency_eV": 6.77, "resistivity_times_mean_free_path_along_best_axis_1e-16_ohm_m2": 11.3, "resistivity_times_mean_free_path_along_worst_axis_1e-16_ohm_m2": 18.0}, "structure": {"cell": {"a": 4.157, "c": 8.402}, "sites": [["Ag", "1a", 0, 0, 0], ["Ag", "1b", 0, 0, 0.5], ["Ag", "4i", 0, 0.5, 0.2364], ["Ga", "1c", 0.5, 0.5, 0], ["Sb", "1d", 0.5, 0.5, 0.5]], "relaxed_in": "r²SCAN", "starting_structure": "a calculated one from the Alexandria database"}, "ground_state": {"method": "r²SCAN", "program": "dft", "energy_above_hull_meV_per_atom": 98, "magnetic_order": "none"}, "notes_on_the_results": {"notes": ["The plasma frequency is 6.77 eV in the ab plane and 5.18 along c, with a root mean square of 6.29. On their own k-mesh, these sums have 0.29 states per eV and atom at the Fermi level.", "The resistivity times λ is 11.3 × 10⁻¹⁶ Ω m² in the ab plane and 18.0 along c, with a harmonic mean of 12.9."]}, "run_times": {"this_property": ["r²SCAN single point with band energies, 2 runs (8 atoms, 294 k-points): 15 s (bands at 60 k-points) and 20 s (bands at 147 k-points) on 4 vCPUs (AMD EPYC).", "r²SCAN single point with band energies, 5 runs (8 atoms, 294 k-points): from 10 s (bands at 354 k-points) to 38 s (bands at 864 k-points) on 16 vCPUs, summing to 87 s.", "BoltzTraP2, band interpolation and Boltzmann transport, 4 runs (8 atoms, 5 bands): from 12 s (354 irreducible k-points) to 19 s (864 irreducible k-points) on 4 vCPUs (AMD EPYC), summing to 60 s.", "Together these used 30 vCPU-minutes."]}}